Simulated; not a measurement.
{"formula": "NbPd4Au", "space_group": "C2/m", "property": "Bader charges", "method": {"name": "r²SCAN, with Bader's analysis of the density", "program": "our DFT code", "known_error": "In our tests on over 100 crystals, our DFT code's and VASP's mean charges of an element differed by 0.01 e in the median, and by about 0.3 e at most, in perchlorates, where our DFT code's match a calculation with all the electrons."}, "notes": ["Sites are numbered by element in the order of the structure's list, and are given only where an element's atoms differ by 0.05 e or more.", "A Bader charge is not an oxidation state: in a salt it's usually smaller, and in an alloy it also counts how the atoms share the space.", "Our own script averages the atoms' charges, and gives any maximum of the density on a bond between two like atoms of a non-metal or metalloid to those atoms.", "Electrons between the atoms, as in an electride, count as an atom's unless the density has a maximum there.", "The values leave out spin–orbit coupling."], "structure": {"cell": {"a": 4.863, "b": 8.391, "c": 4.832, "beta": 108.37}, "sites": [["Nb", "2a", 0, 0, 0], ["Pd", "4g", 0, 0.3333, 0], ["Pd", "4h", 0, 0.1636, 0.5], ["Au", "2d", 0, 0.5, 0.5]], "relaxed_in": "r²SCAN", "starting_structure": "a calculated one from the Alexandria database"}, "values": {"mean_charges_e": {"Nb": 1.5, "Pd": -0.28, "Au": -0.39}, "charges_of_unlike_sites_e": {"Pd1": -0.35, "Pd2": -0.2}, "mean_basin_volumes_Å3": {"Nb": 13.1, "Pd": 15.7, "Au": 17.5}}, "ground_state": {"method": "r²SCAN", "program": "our DFT code", "energy_above_hull_meV_per_atom": 83, "magnetic_order": "none"}, "run_times": {"this_property": ["Our DFT code, r²SCAN single point with Bader charges (6 atoms, 10×10×10 k-mesh): 33 s on 4 vCPUs (AMD EPYC)."]}}